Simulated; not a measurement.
{"formula": "Na3CdIn2O6", "space_group": "C2/m", "property": "band gap", "method": {"name": "HSE06, without phonons or spin–orbit coupling", "program": "dft", "known_error": "We have no test on such magnets, and in our tests on 44 magnetic insulators of 3d metals HSE06 missed the measured gap by 0.7 eV on average."}, "notes": ["The least direct gap is taken within one spin.", "HSE06's band edges were sought on its k-mesh, at points where the ground state's bands lie at or near their edges, and where its own levels pointed to a narrower gap. So a place that symmetry doesn't fix is usually taken from those bands, and is only rough.", "HSE06 with spin–orbit coupling isn't set up here for magnets.", "Spin–orbit coupling, which is left out, may change this gap.", "Coordinates of k are in the reciprocal axes of the conventional cell.", "The remaining notes are on the crystal's structure and ground state.", "r²SCAN can give a metal moments that are too large, or that the real one lacks, and can choose the wrong order."], "caution": "The crystal's structure or ground state is in some doubt; see the notes after the results.", "structure": {"cell": {"a": 5.697, "b": 9.693, "c": 5.793, "beta": 109.99}, "sites": [["Na", "2a", 0, 0, 0], ["Na", "4g", 0, 0.3384, 0], ["Cd", "2d", 0, 0.5, 0.5], ["In", "4h", 0, 0.164, 0.5], ["O", "4i", 0.2247, 0, 0.7241], ["O", "8j", 0.2404, 0.3293, 0.7149]], "relaxed_in": "r²SCAN", "starting_structure": "a calculated one from the Alexandria database"}, "values": {"band_gap_eV": 0.54, "gap_type": "indirect", "valence_top_at": "zone-boundary point k = (0, 0, 0.5)", "conduction_bottom_at": "zone-boundary point k = (0.5, 0.5, 0)", "least_direct_gap_eV": 0.65, "least_direct_gap_at": "near k = (0.03, 0.5, 0.43)", "band_gap_with_spin_orbit_eV": null, "sizes_of_the_largest_moments_within_atomic_spheres_μB": {"O": 0.23, "Cd": 0.11}}, "ground_state": {"method": "r²SCAN", "program": "dft", "energy_above_hull_meV_per_atom": 42, "band_gap_eV": 0.0, "magnetic_order": "ferromagnetic", "kind_of_order_is_decided_in_this_method": false}, "notes_on_the_results": {"notes": ["Both edges belong to the minority spin.", "The structure was relaxed as a metal's, since r²SCAN leaves it no gap.", "The remaining notes are on the crystal's structure and ground state.", "The magnetic order is undecided, since the lowest states are too close to rank with confidence.", "The ground state's Fermi level lies about 0.3 eV below a gap of about 2.2 eV, with 1 hole between them for every 12 atoms. The crystal's carriers and moments are those of holes in its anions' p bands. A functional without exact exchange spreads such holes too far, and so can a hybrid on the same symmetric structure. A real crystal would probably trap them, on single anions or in bonds between two, and not be a magnetic metal."]}, "run_times": {"this_property": ["HSE06 single point with band energies, 2 runs (12 atoms, 96 k-points, spin-polarised): 64 s (bands at 14 k-points) and 80 s (bands at 7 k-points) on 16 vCPUs (Intel Xeon)."]}}